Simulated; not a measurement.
{"formula": "SrScRh6B4", "space_group": "Pmmm", "property": "orbital make-up of the electronic states", "method": {"name": "r²SCAN, with Löwdin's projections of the states", "program": "our DFT code", "known_error": "In our tests on 61 crystals, our DFT code and VASP agreed within 0.05 eV on a centre and 1 point on a share nine times in ten, but another choice of orbitals often changes a share by 10 to 60% of itself, and typically moves a centre by 0.1 eV, or by 0.3 for an early metal's d and 0.7 for a metal's p."}, "notes": ["Our DFT code projects the states on free atoms' orbitals, made orthogonal by Löwdin's method, and our own script averages over energy, so counts and shares are approximate.", "A shell's centre is the mean energy of the middle 80% of its filled states, over all its element's atoms, and its marks are the means around their 10% and 90% points. Its count includes its share of the bonds, so a formally empty shell has one too.", "Energies are from the Fermi level, and states are counted down to −12 eV, or −17 for Sc 3d and B 2p. A shell may have gaps between its marks, so its centre is a mean and needn't be a level. Weight in a distant band can pull a mark far out, and the centre too.", "Densities of states are of both spins, and are converged to about 5%, except beside narrow peaks and in dips. Those at the Fermi level are averaged over about 0.1 eV, so beside a steep edge they take in its tail.", "The rest of the states lies in shells that aren't named, such as most elements' outer s, or in no orbital, as between the atoms. Most metals' empty p shells aren't projected on, so their neighbours' counts and shares take in part of that weight.", "The empty d shell of Sr is projected on for the shares, and not for the counts.", "The d shells of Sr and Sc are wide enough to take in part of the neighbours' states, so their weight in the filled states and at the Fermi level can be too high."], "caution": "The crystal's structure or ground state is in some doubt; see the notes after the results.", "structure": {"cell": {"a": 2.912, "b": 5.571, "c": 9.621}, "sites": [["Sr", "1a", 0, 0, 0], ["Sc", "1g", 0, 0.5, 0.5], ["Rh", "1d", 0.5, 0, 0.5], ["Rh", "1f", 0.5, 0.5, 0], ["Rh", "4v", 0.5, 0.2582, 0.2617], ["B", "2q", 0, 0, 0.3321], ["B", "2r", 0, 0.5, 0.1665]], "relaxed_in": "r²SCAN", "starting_structure": "a calculated one, made by putting other elements into a structure from the Materials Project or the Crystallography Open Database and relaxing it with the learned potential PET-OMat"}, "values": {"filled_shells": {"Sc 3d": {"electrons_per_atom": 1.7, "centre_eV": -2.3, "lower_mark_eV": -5.3, "upper_mark_eV": -0.2}, "Rh 4d": {"electrons_per_atom": 8.2, "centre_eV": -3.5, "lower_mark_eV": -6.4, "upper_mark_eV": -1.6}, "B 2p": {"electrons_per_atom": 2.4, "centre_eV": -4.62, "lower_mark_eV": -6.8, "upper_mark_eV": -1.6}}, "states_at_the_fermi_level_per_eV_per_atom": 0.28, "mean_states_per_eV_per_atom_in_ranges_from_the_fermi_level": {"−1.5 to 0 eV": 0.33, "−0.3 to 0 eV": 0.25, "0 to 0.3 eV": 0.31, "0 to 1.5 eV": 0.48}, "shares_at_the_fermi_level_percent": {"Rh 4d": 44, "Sc 3d": 22, "B 2p": 15, "Sr 4d": 8, "the rest": 10}, "states_at_the_fermi_level_per_eV_per_atom_of_its_element": {"Sr 4d": 0.27, "Sc 3d": 0.75, "Rh 4d": 0.25, "B 2p": 0.13}}, "ground_state": {"method": "r²SCAN", "program": "our DFT code", "energy_above_hull_meV_per_atom": 15, "magnetic_order": "ferromagnetic", "kind_of_order_is_decided_in_this_method": false}, "notes_on_the_results": {"notes": ["Within 1.5 eV of the Fermi level the density of states, per eV and atom and averaged over about 0.1 eV, is highest (0.80) at the lower end of that range. Within 1.5 eV of the Fermi level it is lowest (0.20) at −0.50 eV.", "The remaining notes are on the crystal's structure and ground state.", "The magnetic order is undecided, since the lowest states are too close to rank with confidence. DFT often gives a metal weak moments that the real one lacks, so this one's may not be real."]}, "run_times": {"this_property": ["Our DFT code, r²SCAN single point with density of states, 2 runs (12 atoms, 336 k-points, 1,848-point k-mesh for the density of states, spin-polarised): 56 to 75 s each on 16 vCPUs (AMD EPYC).", "Of these, the runs added for the analysis of the shells (methods run: r²SCAN) used 15 vCPU-minutes.", "Of these, the runs added for the analysis of the Fermi level (methods run: r²SCAN) used 20 vCPU-minutes.", "A calculation may also rest on runs that weren't added for it."]}}